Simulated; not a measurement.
{"formula": "CoPd3Au", "space_group": "Cm", "property": "magnetic ground state among collinear orders", "method": {"name": "r²SCAN", "program": "dft", "known_error": "On metals of V to Ni other than oxides and halides in our tests, it told rightly whether a magnet has a net moment or is an antiferromagnet in 82 of 96, made strong magnets' net moments 14% too large on average, and gave moments to 13 of 22 that have no magnetic order. Its competing phases and elements may have used any of our builds. Put on one zero, their energies agreed within 0.13 meV per atom in nine of ten, but about one magnetic run in fifty ended in another state."}, "notes": ["The moments are spins alone, and a site's is that within a sphere whose radius is about 0.4 of its atom's shortest bond.", "A label such as Co1 counts that element's sites, in the structure's order.", "The values with spin–orbit coupling rest on a further run, with no atom moved and the spins started along c. All the others leave it out.", "Moments that are too large can reverse the polarisation's sign, as they do in iron.", "r²SCAN puts the magnetic metals Cr, Fe and Co too low in energy beside many of their compounds, so one that has been made can seem unstable, most of all where that element is among its competing phases.", "In our tests r²SCAN made most magnetic metals' net moments too large, a few by over half. A weak moment can be several times too large, and even a large one may not be real."], "caution": "Some of these results are doubtful; see the notes after them.", "structure": {"cell": {"a": 14.272, "b": 3.856, "c": 5.548, "beta": 102.75}, "sites": [["Co", "2a", 0, 0, 0], ["Co", "2a", 0.0016, 0, 0.4825], ["Pd", "2a", 0.1962, 0, 0.585], ["Pd", "2a", 0.406, 0, 0.2032], ["Pd", "2a", 0.5933, 0, 0.7754], ["Pd", "2a", 0.5952, 0, 0.2808], ["Pd", "2a", 0.8017, 0, 0.3938], ["Pd", "2a", 0.8015, 0, 0.8946], ["Au", "2a", 0.1981, 0, 0.0851], ["Au", "2a", 0.4021, 0, 0.7001]], "relaxed_in": "r²SCAN", "starting_structure": "a calculated one from the Alexandria database"}, "values": {"magnetic_order": "ferromagnetic", "kind_of_order_is_decided_in_this_method": true, "net_moment_μB_per_formula_unit": 2.77, "magnetisation_T": 0.43, "site_moments_μB": {"Co1": 2.32, "Co2": 2.29, "Pd1": 0.14, "Pd2": 0.23, "Pd3": 0.24, "Pd4": 0.23, "Pd5": 0.12, "Pd6": 0.12, "Au2": 0.05}, "spin_polarisation_at_fermi_level_percent": -52, "with_spin_orbit": {"sizes_of_spin_moments_μB": {"Co": 2.3, "Pd": {"from": 0.11, "to": 0.23}}, "net_spin_moment_μB_per_formula_unit": 2.75}, "without_it_on_the_same_k_points": {"sizes_of_spin_moments_μB": {"Co": 2.3, "Pd": {"from": 0.12, "to": 0.23}}, "net_spin_moment_μB_per_formula_unit": 2.76}, "list_of_orders": [{"order": "parallel spins", "energy_meV_per_magnetic_atom": 0}, {"order": "spins opposed in none of the Co1–Co2 pairs at 2.68 Å, none at 2.86 Å, none of the Co1–Co1 pairs at 3.85 Å, all of the Co1–Co2 pairs at 7.36 Å and all of the Co1–Co1 pairs at 7.37 Å", "energy_meV_per_magnetic_atom": 10.0}, {"order": "spins opposed in none of the Co1–Co2 pairs at 2.68 Å, none at 2.86 Å, half of the Co1–Co1 pairs at 3.85 Å, 1/4 of the Co1–Co2 pairs at 7.36 Å and 1/4 of the Co1–Co1 pairs at 7.37 Å", "energy_meV_per_magnetic_atom": 31}, {"order": "spins opposed in all of the Co1–Co2 pairs at 2.68 Å, none at 2.86 Å, none of the Co1–Co1 pairs at 3.85 Å, half of the Co1–Co2 pairs at 7.36 Å and none of the Co1–Co1 pairs at 7.37 Å", "energy_meV_per_magnetic_atom": 62}]}, "ground_state": {"method": "r²SCAN", "program": "dft", "energy_above_hull_meV_per_atom": 41}, "notes_on_the_results": {"notes": ["By their coarse meshes of k-points, the list's energies can be several meV off.", "The polarisation is averaged over about 0.1 eV, and is negative since it favours the minority spin.", "This is the lowest state found from 14 collinear starts. The list's distances and energies, per Co, are from rougher runs with fewer k-points, on the structure relaxed from parallel spins. With the two compared states relaxed and with the full k-points, the best other state lies 5.2 meV per Co higher. The list leaves out further states, from +49 up."]}}